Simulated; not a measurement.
{"material": "Mn₅Ge₃ on InGaP₂(001)", "family": "semiconductors under one contact", "design": {"semiconductor": "InGaP2", "face": "(001)", "contact": "Mn5Ge3"}, "method": "Our DFT code. The contact is strained by up to 7% to fit the semiconductor's face, in up to eight orientations. For each, the learned potential PET-MAD searches where the two crystals end and how their outer atoms lie. Cells are ranked by its interface energy plus its energy for straining 1 nm of the contact. The lowest four, of those within 0.4 J/m² of the lowest, are relaxed in r²SCAN with PAW at 480 eV. Each alternates semiconductor and contact, with no vacuum and two interfaces, which are searched separately. Unless the face is polar, its barrier is the mean of the two. The electrostatic potential in the semiconductor's middle places the bulk's HSE06 band edges against r²SCAN's Fermi level, and the result is the mean over the cells. A cell's k-mesh is shifted to leave out the zone's centre and its other high-symmetry points, so that r²SCAN's narrow gap holds the Fermi level back less. VASP supplied the edges' small steps from the k-mesh to the true extrema, and the valence edge's rise by spin–orbit coupling.", "check_against_measurements": {"summary": "The calculated electron barriers were compared with 84 published values, for cleanly laid metals and a few silicides on 16 semiconductors, and their difference between two semiconductors under one contact was 0.42 eV off (root mean square), or 0.38 eV without two partly finished cases. Diamond, SiC, GaN and ZnO were then set aside, as their barriers had been 0.6 to 1.2 eV off in separate checks of changing the contact, and on the other eleven it was 0.30 eV off, against 0.58 eV for predicting none, with barriers that were 0.16 eV too low on average, and nearly 0.4 eV on ZnS, ZnTe and CdTe. The difference between two contacts on one III–V crystal was worse than predicting none, and so was that between two nitrides or other such compounds on Si or Ge. On Ge, counting a later comparison, six of the seven contacts that were calculated under 0.35 eV measure 0.49 to 0.60. The ordered alloys, InAs, GaSb, AlSb, AlP, BP, BAs, BeTe, CdSe, the polar faces of CdS, compound contacts on any of these but Si and Ge, hole barriers, interface energies and the effect of changing the face are unchecked.", "properties": {"electron barrier": {"bar": "missed, with an error in a change of 0.42 eV, against a bar of 0.40 and 1.50 for predicting no change, once two partly finished cases are counted", "least_change_taken_as_resolved": "0.45 eV"}}, "failed": {"a barrier's change between two contacts on one III–V crystal": "an error in a change of 0.22 eV, against a bar of 0.40 and 0.17 for predicting no change", "a barrier's change between two nitrides or other such compounds on Si or Ge": "an error in a change of 0.36 eV, against a bar of 0.40 and 0.26 for predicting no change"}}, "no_result": "1 of its 1 cells gave no result, as their electrons didn't reach self-consistency, their distances or energies were impossible, or their runs were lost.", "run_times": ["structure search with the learned potential PET-MAD (156 atoms): 927 s on 16 vCPUs (AMD EPYC)."]}